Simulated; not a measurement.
{"formula": "Hf3NbB4", "space_group": "Amm2", "property": "relaxed structure and formation energy", "method": {"name": "r²SCAN", "program": "dft", "known_error": "On alloys and other crystals with few anions or none in our tests, it missed measured formation enthalpies by 0.05 eV per atom and volumes by 1.5% on average. Its competing phases and elements may have used any of our builds. Put on one zero, their energies agreed within 0.13 meV per atom in nine of ten, but about one magnetic run in fifty ended in another state."}, "notes": ["A learned potential took the relaxation's first steps, and DFT finished it. No distortion of lower symmetry was looked for, except any that an order of spins or orbitals brings, so the crystal may be unstable against one.", "The values with spin–orbit coupling rest on a further run, with no atom moved. All the others leave it out.", "The hull is built from a list of measured and predicted phases of these elements, in the same method. Most of those were relaxed by a learned potential and then loosely by DFT, which in a few left the potential's cell as it was.", "In our tests the cohesive energies of 22 transition metals missed by 0.4 eV per atom on average, and a compound carries its elements' errors in proportion.", "The states at the Fermi level are averaged over about 0.1 eV.", "A label such as Hf1 counts that element's sites, in the structure's order.", "The formation energy is relative to hcp Hf, bcc Nb and α-rhombohedral B.", "Our list of phases has no other structure of this formula, so none was compared."], "structure": {"cell": {"a": 6.392, "b": 3.447, "c": 9.075}, "sites": [["Hf", "2a", 0, 0, 0], ["Hf", "4c", 0.252, 0, 0.2884], ["Nb", "2b", 0.5, 0, 0.0031], ["B", "2a", 0, 0, 0.6981], ["B", "2b", 0.5, 0, 0.6952], ["B", "4c", 0.2529, 0, 0.5853]], "relaxed_in": "r²SCAN", "before_relaxation": {"source": "a calculated one, made by putting other elements into a structure from the Materials Project or the Crystallography Open Database and relaxing it with the learned potential PET-OMat", "space_group": "Amm2", "cell": {"a": 6.405, "b": 3.437, "c": 9.12}, "sites": [["Hf", "2a", 0, 0, 0], ["Hf", "4c", 0.2524, 0, 0.2888], ["Nb", "2b", 0.5, 0, 0.0023], ["B", "2a", 0, 0, 0.6975], ["B", "2b", 0.5, 0, 0.6935], ["B", "4c", 0.2527, 0, 0.5877]]}}, "values": {"formation_energy_eV_per_atom": -0.794, "energy_above_hull_meV_per_atom": 23, "cohesive_energy_eV_per_atom": 7.08, "band_gap_eV": 0.0, "states_at_fermi_level_per_eV_per_atom": 0.38, "unenhanced_sommerfeld_coefficient_mJ_per_K2_per_mol_of_atoms": 0.89, "density_g_per_cm3": 11.16, "volume_Å3_per_atom": 12.5, "magnetic_order": "none", "formation_energy_with_spin_orbit_eV_per_atom": -0.797, "band_gap_with_spin_orbit_eV": 0.0, "states_at_fermi_level_with_spin_orbit_per_eV_per_atom": 0.38, "dimensions_of_bonding": 3, "is_polar": true, "nearest_neighbours_Å": {"B–B": 1.87, "Nb–B": 2.45, "Hf–B": 2.49}, "neighbours": {"Hf1": "7 B (6 at 2.49 and 1 at 2.74 Å), 8 Hf (4 at 3.04, 2 at 3.07 and 2 at 3.45 Å) and 2 Nb at 3.20 Å", "Hf2": "7 B at 2.49 to 2.69 Å, 3 Nb (1 at 3.04 and 2 at 3.05 Å) and 7 Hf at 3.04 to 3.45 Å", "Nb": "7 B (6 at 2.45 and 1 at 2.79 Å), 8 Hf (2 at 3.04, 4 at 3.05 and 2 at 3.20 Å) and 2 Nb at 3.45 Å", "B1": "2 B at 1.91 Å (115° apart) and 7 Hf (2 at 2.49, 4 at 2.50 and 1 at 2.74 Å)", "B2": "2 B at 1.87 Å (115° apart), 3 Nb (2 at 2.45 and 1 at 2.79 Å) and 4 Hf at 2.49 Å", "B3": "2 B at 1.87 and 1.91 Å (115° apart), 2 Nb at 2.45 Å and 5 Hf (2 at 2.49, 2 at 2.52 and 1 at 2.69 Å)"}, "lowest_mixture_of_other_formulas": [{"formula": "HfB2", "space_group": "P6/mmm", "share_of_atoms": 0.625, "formation_energy_eV_per_atom": -1.07, "structure_is_from": "the Materials Project"}, {"formula": "Nb3B2", "space_group": "P4/mbm", "share_of_atoms": 0.208, "formation_energy_eV_per_atom": -0.713, "structure_is_from": "the Materials Project"}, {"formula": "Hf", "share_of_atoms": 0.167}], "energy_above_that_mixture_meV_per_atom": 23}, "notes_on_the_results": {"notes": ["The relaxed crystal is itself among the listed phases, one built by analogy with a form of NbMo₃B₄.", "No lower state came from starting with parallel or opposed spins."]}, "run_times": {"relaxation_and_ground_state": ["The learned potential PET-MAD, first guess at the structure, which DFT may not use (8 atoms): 10 s on 4 vCPUs (AMD EPYC).", "r²SCAN single point, 9 runs (8 atoms): from 8 s (320 k-points, light settings) to 26 s (320 k-points, spin-polarised, light settings) on 4 vCPUs (AMD EPYC), summing to 2.4 min.", "r²SCAN single point, 4 runs (16 atoms, spin-polarised, light settings): from 15 s (160 k-points) to 24 s (192 k-points) on 16 vCPUs (AMD EPYC), summing to 71 s.", "r²SCAN relaxation (8 atoms, 384 k-points, 7 steps): 11 s on 16 vCPUs (AMD EPYC).", "r²SCAN single point with band energies (8 atoms, 480 k-points, bands at 361 k-points): 16 s on 16 vCPUs (AMD EPYC).", "r²SCAN single point with density of states (8 atoms, 300 k-points, 2,400-point k-mesh for the density of states): 11 s on 16 vCPUs (AMD EPYC).", "r²SCAN+SOC single point with density of states (8 atoms, 300 k-points, 2,400-point k-mesh for the density of states): 40 s on 16 vCPUs (AMD EPYC).", "Together these used 50 vCPU-minutes."]}}